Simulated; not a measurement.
{"formula": "Y2Pd", "space_group": "Pnma", "property": "vacancy", "of": {"defect": "Y vacancy", "site": ["Y", "4c", 0.0147, 0.25, 0.1689], "charge": 0}, "method": {"name": "r²SCAN supercell, relaxed in a fixed cell", "program": "dft", "known_error": "In 25 pure metals the vacancy's energy was 0.3 eV from the measured one on average and up to 1.1 eV off; no alloy or metallic compound was checked, and of magnetic compounds only two oxides, whose O vacancies were 0.3 and 0.9 eV too high."}, "notes": ["It is in a supercell of 48 atoms that repeats every 11.3 Å.", "In the compound the chemical potential of Y is at most its element's, and wherever it is lower, the vacancy costs less by as much.", "An element's sites are numbered in the order in which the structure lists them."], "caution": "The crystal's structure or ground state is in some doubt; see the notes after the results.", "structure": {"cell": {"a": 7.106, "b": 4.921, "c": 8.758}, "sites": [["Y", "4c", 0.0147, 0.25, 0.1689], ["Y", "4c", 0.1428, 0.25, 0.5837], ["Pd", "4c", 0.2408, 0.25, 0.9079]], "relaxed_in": "r²SCAN", "starting_structure": "a calculated one from the Open Quantum Materials Database"}, "values": {"formation_energy_with_its_atom_put_in_its_element_eV": 1.63, "the_same_with_no_atom_moved_eV": 2.51, "element_as": "hcp Y (space group P6_3/mmc, ferromagnetic in r²SCAN, unlike the real metal; the moments lower that metal by about 40 meV per Y atom)", "change_of_net_moment_muB": 0.0}, "ground_state": {"method": "r²SCAN", "program": "dft", "energy_above_hull_meV_per_atom": 5, "magnetic_order": "none"}, "notes_on_the_results": {"notes": ["Of the sites that DFT relaxed, the cheapest is Y1.", "Relaxing moves the nearest atoms: 3 Pd by between 0.27 Å inwards and 0.31 Å outwards. The only distance that shortens by 0.4 Å or more, to under 3.6 Å, is Pd–Y, from 4.25 to 3.05 Å. One further Y atom moves by 1.0 Å.", "A learned potential (PET-OMat) gave DFT its first guesses, and found no other low minimum by pushing the atoms around this vacancy. From the undistorted crystal, DFT reached the same energy. Also relaxed: Y2, at the same energy (its largest move is Y's 2.40 Å and its shortest new contact is Pd–Y at 3.18 Å).", "The remaining notes are on the crystal's structure and ground state.", "Learned potentials relaxed some other structures of this formula and put them higher, and DFT didn't calculate them, so one may still be lower."]}, "run_times": {"this_property": ["The learned potential PET-OMat, relaxations of a supercell with a vacancy (47 atoms, 2 defect positions): 44 s on 16 vCPUs (AMD EPYC).", "r²SCAN relaxation in a fixed cell, 5 runs (16 k-points): from 49 s (47 atoms, 5 steps) to 94 s (47 atoms, 8 steps) on 16 vCPUs, summing to 6.2 min.", "r²SCAN single point, 13 runs: from 14 s (12 atoms, 500 k-points) to 4.8 min (47 atoms, 16 k-points, spin-polarised) on 16 vCPUs (AMD EPYC), summing to 36 min.", "r²SCAN single point (12 atoms, 64 k-points): 9 s on 4 vCPUs (AMD EPYC).", "Together these used 11 vCPU-hours.", "Its runs, timed or not, include those on the perfect crystal, but not any shared ones behind its element's energy."]}}